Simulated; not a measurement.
{"reaction": "Sr(OAc)2 → Sr(OAc) + OAc", "what": "Loss of OAc from bis(acetato)strontium as a radical, in the gas", "ligands": {"OAc": "acetato"}, "about": "Each species is calculated as one uncharged molecule in vacuum, in its lowest form found, whatever its form in a real solid, liquid or vapour. Molecules are chosen to fill series, and some have never been made.", "series": ["Loss of OAc from M(OAc)2 as a radical, in the gas", "Loss of X from SrX2 as a radical, in the gas"], "method": {"program": "The DFT code, in Gaussian basis sets, with all electrons and scalar relativity (X2C).", "structures": "Shapes, conformers and spins were searched with the learned potential OrbMol-v2. The lowest few of each spin were then relaxed in PBE0-D3(BJ), which also gave the harmonic vibrations. That used x2c-TZVPPall on C and H, and the energies' basis on other atoms.", "energies": "Single points on those structures, each with a search for lower electronic states, in x2c-TZVPPall (quadruple zeta from K on) with added diffuse functions, and with no counterpoise correction. Open shells are unrestricted, and so is a singlet where that lowers it. Each species has the spin that is lowest in ωB97M-V, which is the main method. ωB97M(2) is a double hybrid.", "CCSD(T)": "On restricted Hartree–Fock orbitals, in x2c-TZVPPall, plus MP2's change on going to x2c-QZVPPall with added diffuse functions. Hf to Hg instead have cc-pwCVTZ-PP and cc-pwCVQZ-PP, with core potentials. The valence is correlated, with any shells just under it, and the rest is frozen. It isn't extrapolated to a complete basis. Where CCSD(T)'s reference wasn't Hartree–Fock's lowest determinant, both runs of MP2 kept that reference, by maximum overlap. ", "thermal_terms": "An ideal gas at 1 bar, of rigid rotors with PBE0-D3(BJ)'s unscaled harmonic vibrations. The entropy of modes under about 100 cm⁻¹ is damped by Grimme's formula. Only one conformer counts, so entropies and free energies of floppy molecules are rough. All the methods share these terms, and the spin–orbit shift.", "charges_and_bond_orders": "Intrinsic charges and spin populations come from the DFT code's own form of intrinsic atomic orbitals, and bond orders are Wiberg–Mayer indices in similar orbitals.", "spin_orbit_coupling": "Its shift is that of self-consistent two-component PBE0, in a triple-zeta basis with spin–orbit core potentials on heavy atoms. A light degenerate radical has its first-order lowering instead, and a free F, Cl or Br atom has its hydride's shift plus that lowering (an atom's from the DFT code's built-in PBE atom)."}, "check_against_measurements": "This reaction counts as unchecked, as the check had too few cases like it. On 36 measured main-group bond enthalpies (nearly all to H, halogens or alkyls, and none of them to Ga or In), ωB97M-V is off by a mean of 10 kJ/mol (3.1%), and passes the marks that were set beforehand.", "check_of_the_search": "Of 139 random reactions that were searched again, with 2.5 times the effort and other random starts, 0 of 263 species and 2 of 32 saddles came out over 4 kJ/mol lower. The largest fall in a barrier was 41 kJ/mol (13%). The reaction enthalpies moved by a mean of 0.1 kJ/mol (0.04%). That leaves out 1 whose repeat hadn't ended.", "doubts": ["Some of these results are doubtful; see the notes after them."], "products_less_reactants": {"enthalpy_at_298_K_kJ_per_mol": {"ωB97M-V": 542.8, "PBE0-D3(BJ)": 507.3, "r²SCAN-D4": 496.2, "ωB97M(2)": 524.5, "CCSD(T)": 537.4}, "agreement": "The 5 values agree on its sign. They span 47 kJ/mol, or 9% of ωB97M-V's.", "its_parts_kJ_per_mol": {"ωB97M-V electronic energy": 552.1, "spin–orbit shift": 0.0, "PBE0-D3(BJ) zero-point energy": -8.2, "heating to 298 K": -1.1}, "PBE0-D3(BJ)_entropy_at_298_K_J_per_mol_K": 175, "ωB97M-V_Gibbs_energy_at_1_bar_kJ_per_mol": {"298 K": 491, "500 K": 452, "700 K": 414}, "D3(BJ)_dispersion's_part_of_PBE0's_value_kJ_per_mol": 4.7}, "the_broken_bond_in_PBE0-D3(BJ)": {"ligand": "OAc", "binds": "by 2 of its 2 possible donor atoms", "distances_Å": {"Sr–O": [2.422, 2.423]}, "sum_of_those_bonds'_orders": 0.27, "ligand's_intrinsic_charge_e": -0.92, "ligand's_Bader_charge_e": -0.85, "electronic_energy_to_part_the_unrelaxed_fragments_kJ_per_mol": 536, "their_relaxation_afterwards_kJ_per_mol": {"the rest": -1, "the ligand": -20}}, "ceilings_on_the_rate": {"method": "A rough ceiling, as no path was searched: the equilibrium constant, times the rate at which the two products would rejoin if every collision of hard spheres 5 Å across did so, and at most kT/h. A barrier to rejoining, a change of spin or the need to line up makes the real rate lower, perhaps by powers of ten. It's the forward rate alone, in the high-pressure limit, so a small molecule at a reactor's pressure can be far slower, and a surface far faster. The rates aren't checked against measurements, and an error of 10 kJ/mol changes one 8-fold at 300 °C. The methods share their entropies, whose error can be tenfold too, and isn't in the spread.", "200 °C": {"log10_of_the_rate_per_s": {"ωB97M-V": -40.7, "PBE0-D3(BJ)": -36.8, "r²SCAN-D4": -35.6, "ωB97M(2)": -38.7, "CCSD(T)": -40.1}, "spread_across_methods_in_powers_of_ten": 5.1, "in_ωB97M-V": {"set_by": "the products' parting", "ΔH_kJ_per_mol": 541, "log10_of_the_prefactor_of_exp(−ΔH/RT)_per_s": 19.0}}, "300 °C": {"log10_of_the_rate_per_s": {"ωB97M-V": -30.2, "PBE0-D3(BJ)": -27.0, "r²SCAN-D4": -26.0, "ωB97M(2)": -28.6, "CCSD(T)": -29.7}, "spread_across_methods_in_powers_of_ten": 4.2, "in_ωB97M-V": {"set_by": "the products' parting", "ΔH_kJ_per_mol": 539, "log10_of_the_prefactor_of_exp(−ΔH/RT)_per_s": 18.9}}, "400 °C": {"log10_of_the_rate_per_s": {"ωB97M-V": -22.8, "PBE0-D3(BJ)": -20.1, "r²SCAN-D4": -19.2, "ωB97M(2)": -21.4, "CCSD(T)": -22.4}, "spread_across_methods_in_powers_of_ten": 3.6, "in_ωB97M-V": {"set_by": "the products' parting", "ΔH_kJ_per_mol": 538, "log10_of_the_prefactor_of_exp(−ΔH/RT)_per_s": 18.9}}}, "species": [{"species": "Sr(OAc)2", "name": "bis(acetato)strontium", "formula": "C4H6O4Sr", "spin": "singlet", "starts_relaxed": {"by the learned potential": 32, "by DFT, until clearly higher": 1}, "in_PBE0-D3(BJ)": {"bonds_to_the_centre": [{"ligand": "OAc", "count": 2, "binds": "by 2 of its 2 possible donor atoms", "distances_Å": {"Sr–O": [2.421, 2.424]}, "sum_of_those_bonds'_orders": 0.27, "ligand's_intrinsic_charge_e": -0.92}], "angles_degrees": {"O–Sr–O": [54, 142, 143]}, "centre's_charge_e": {"intrinsic": 1.84, "Bader": 1.7}, "dipole_moment_D": 0.06, "highest_filled_level_eV": -7.78, "orbital_gap_eV": 6.91, "zero_point_energy_kJ_per_mol": 265.7, "entropy_at_298_K_J_per_mol_K": 448, "strongest_harmonic_infrared_bands_[cm⁻¹,km/mol]": [[294, 157], [684, 150], [1459, 283], [1492, 468], [1587, 798]], "atoms_Å": "Sr 0.000 0.000 0.000; O -1.042 1.454 -1.635; C -2.029 0.671 -1.754; C -3.122 1.021 -2.723; O -2.117 -0.410 -1.101; H -2.903 0.531 -3.675; H -3.159 2.094 -2.893; H -4.080 0.644 -2.369; O 2.100 -1.074 0.552; C 2.024 -0.685 1.754; C 3.113 -1.076 2.713; O 1.052 0.004 2.182; H 3.211 -0.336 3.505; H 2.836 -2.028 3.172; H 4.055 -1.217 2.187"}}, {"species": "Sr(OAc)", "name": "(acetato)strontium", "formula": "C2H3O2Sr", "spin": "doublet", "⟨S²⟩_in_ωB97M-V": 0.75, "starts_relaxed": {"by the learned potential": 24, "by DFT, until clearly higher": 3}, "in_PBE0-D3(BJ)": {"bonds_to_the_centre": [{"ligand": "OAc", "count": 1, "binds": "by 2 of its 2 possible donor atoms", "distances_Å": {"Sr–O": [2.383, 2.384]}, "sum_of_those_bonds'_orders": 0.28, "ligand's_intrinsic_charge_e": -0.95}], "angles_degrees": {"O–Sr–O": [55]}, "centre's_charge_e": {"intrinsic": 0.95, "Bader": 0.86}, "centre's_intrinsic_spin_population": 0.95, "dipole_moment_D": 0.19, "highest_filled_level_eV": -3.62, "orbital_gap_eV": 2.08, "zero_point_energy_kJ_per_mol": 132.5, "entropy_at_298_K_J_per_mol_K": 338, "strongest_harmonic_infrared_bands_[cm⁻¹,km/mol]": [[693, 66], [1449, 43], [1461, 114], [1500, 318], [1579, 140]], "atoms_Å": "Sr 0.000 0.000 0.000; O 0.387 -0.437 2.311; C 1.223 0.510 2.388; C 1.919 0.767 3.692; O 1.502 1.230 1.385; H 2.226 1.808 3.764; H 1.282 0.484 4.527; H 2.816 0.144 3.726"}}, {"species": "OAc", "name": "the neutral radical of the acetato ligand", "formula": "C2H3O2", "smiles": "CC([O])=O", "spin": "doublet", "⟨S²⟩_in_ωB97M-V": 0.757}], "notes_on_the_results": {"doubts": ["The DFT code warned of OAc in CCSD(T) (other roots, reference not lowest), so that method's value is less sure."]}, "run_times": ["search over shapes, conformers and spins, with the learned potential OrbMol-v2, 3 runs (7 to 15 atoms): 19 to 110 s each on 4 vCPUs (AMD EPYC).", "PBE0-D3(BJ) relaxations and vibrations, in the DFT code (15 atoms): 178 s on 8 vCPUs (AMD EPYC).", "single points in four functionals, with PBE0's charges and bond orders, in the DFT code (15 atoms): 83 s on 8 vCPUs (AMD EPYC).", "PBE0-D3(BJ) relaxations and vibrations, in the DFT code, 2 runs (7 to 8 atoms): 73 to 502 s each on 4 vCPUs (AMD EPYC).", "single points in four functionals, with PBE0's charges and bond orders, in the DFT code, 2 runs (7 to 8 atoms): 21 to 284 s each on 4 vCPUs (AMD EPYC).", "PBE0 single points without and with spin–orbit coupling, in the DFT code, 3 runs (7 to 15 atoms): 17 to 65 s each on 4 vCPUs (AMD EPYC).", "CCSD(T) in a triple-zeta basis, and MP2 in a quadruple-zeta one, in the DFT code (15 atoms): 620 s on 16 vCPUs (AMD EPYC).", "CCSD(T) in a triple-zeta basis, and MP2 in a quadruple-zeta one, in the DFT code, 3 runs (7 to 8 atoms): 58 to 432 s each on 8 vCPUs (AMD EPYC, Intel Xeon).", "PBE0-D3(BJ) single points of the two unrelaxed fragments, in the DFT code (8 atoms): 20 s on 4 vCPUs (AMD EPYC)."]}